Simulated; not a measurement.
{"formula": "MoSi2", "space_group": "I4/mmm", "property": "the elastic constants, and the bulk, shear and Young's moduli, in HSE06", "method": {"name": "small strains in HSE06, starting from the crystal as relaxed in HSE06", "program": "dft", "run_in": "HSE06", "as_run": ["The DFT code strained the relaxed crystal in HSE06. Its stresses are corrected for a coarse k-mesh by runs of r²SCAN. r²SCAN has next to no gap there, so that correction is rough."], "in_general": "The crystal is relaxed in HSE06, with D3 dispersion if its ground state is in HSE06+D3 or has layers, chains or molecules, and strained slightly along each independent direction, in its magnetic order. Each cell's atoms are relaxed on a coarse k-mesh, and r²SCAN's change of stress on a fine one corrects for that, except in magnetic, correlated or nearly gapless insulators. The moduli are Hill's means at 0 K. The DFT code relaxes the crystal and each strained cell's atoms, and gives the stresses. Our own scripts combine them and fit the constants."}, "caution": "Some of these results are doubtful; see the notes after them.", "structure": {"cell": {"a": 3.191, "c": 7.8}, "sites": [["Mo", "2a", 0, 0, 0], ["Si", "4e", 0, 0, 0.3361]], "relaxed_in": "HSE06", "starting_structure": "a measured one from the Crystallography Open Database"}, "values": {"bulk_modulus_in_HSE06_in_GPa": 230, "shear_modulus_in_HSE06_in_GPa": 205, "Young's_modulus_in_HSE06_in_GPa": 474}, "notes_on_the_results": {"notes": ["The DFT code strained the relaxed crystal in HSE06. Its stresses are corrected for a coarse k-mesh by runs of r²SCAN. r²SCAN has next to no gap there, so that correction is rough.", "Elastic constants in GPa (atoms relaxed under strains of about 2%, x along a and y in the plane of a and b): C₁₁ = 444, C₁₂ = 123, C₁₃ = 96.6, C₃₃ = 556, C₄₄ = 223, C₆₆ = 211.", "A polycrystal, by Hill's mean: bulk modulus 230 GPa, shear modulus 205 GPa, Young's modulus 474 GPa, Poisson's ratio 0.16.", "With 864 k-points on the coarse mesh in place of 576, the bulk and shear moduli are 230 and 205 GPa, and single strains' stiffnesses move by up to 1%.", "Held at the hybrid's lattice and not its own, and with its atoms relaxed, r²SCAN gives a bulk modulus of 229 GPa and a shear modulus of 201 GPa."], "on_the_method": {"caveats": ["With 864 k-points on the coarse mesh in place of 576, the bulk and shear moduli are 230 and 205 GPa, and single strains' stiffnesses move by up to 1%."]}}, "run_times": {"this_calculation": ["r²SCAN relaxation in a fixed cell for the elastic constants, 5 runs (3 atoms, 23×23×23 k-mesh, 3 steps): 9 to 63 s each on 16 vCPUs, summing to 2.8 min.", "HSE06 relaxation in a fixed cell for the elastic constants, 4 runs (3 atoms, 576 k-points): from 14 s (1 step) to 72 s (2 steps) on 16 vCPUs (AMD EPYC), summing to 3.1 min.", "r²SCAN single point for the elastic constants, 8 runs (3 atoms): from 2 s (576 k-points) to 5 s (864 k-points) on 4 vCPUs, summing to 29 s.", "r²SCAN single point for the elastic constants, 4 runs (3 atoms, 23×23×23 k-mesh): 6 to 16 s each on 16 vCPUs, summing to 37 s.", "HSE06 single point for the elastic constants, 4 runs (3 atoms, 864 k-points): 42 to 66 s each on 16 vCPUs (Intel Xeon), summing to 3.6 min.", "Together these used 2.7 vCPU-hours."]}}